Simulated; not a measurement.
{"formula": "YSc3O6", "space_group": "P2_1/m", "property": "band gap under pressure", "method": {"name": "r²SCAN, from cells of slightly less and more volume with the shape and atoms relaxed, at 0 K", "program": "dft", "known_error": "In our tests of r²SCAN on nine mostly stiff crystals without moments, the gap's dE/d ln V was on average 1.0 eV from the measured one and its dE/dP 7 meV per GPa, though a soft crystal's error per GPa can be many times that."}, "notes": ["The remaining notes are on the crystal's structure and ground state.", "The gap in r²SCAN is typically 20 to 30% too narrow, by our tests."], "caution": "Some of these results are doubtful; see the notes after them.", "values": {"gap_slope_with_pressure_meV_per_GPa": -5.5, "gap_slope_with_log_volume_eV": 0.99, "least_direct_gap_slope_with_log_volume_eV": 0.99, "hydrostatic_bulk_modulus_GPa": 181}, "structure": {"cell": {"a": 8.65, "b": 3.183, "c": 8.791, "beta": 108.04}, "sites": [["Y", "2e", 0.0567, 0.25, 0.1948], ["Sc", "2e", 0.1676, 0.25, 0.5907], ["Sc", "2e", 0.4519, 0.25, 0.3308], ["Sc", "2e", 0.677, 0.25, 0.0091], ["O", "2e", 0.1179, 0.25, 0.9559], ["O", "2e", 0.3975, 0.25, 0.5584], ["O", "2e", 0.465, 0.25, 0.102], ["O", "2e", 0.7219, 0.25, 0.7703], ["O", "2e", 0.7949, 0.25, 0.2573], ["O", "2e", 0.9243, 0.25, 0.5924]], "relaxed_in": "r²SCAN", "starting_structure": "a calculated one from the Alexandria database"}, "ground_state": {"method": "r²SCAN", "program": "dft", "energy_above_hull_meV_per_atom": 42, "band_gap_eV": 3.19, "magnetic_order": "none"}, "notes_on_the_results": {"notes": ["With 2% less and more volume (steps of 0.02 in ln V), and the shape and atoms relaxed, the pressure changes by +3.80 and −3.46 GPa, which is a bulk modulus of 181 GPa. Each 1% of volume changes a by 0.40%, b by 0.33% and c by 0.28%, and the angles too.", "The r²SCAN gap changes by −19 meV when squeezed and by +21 meV when stretched, so dE/d ln V is 0.99 eV and dE/dP is −5.5 meV per GPa.", "The gap stays direct, so the least direct gap has nearly the same slope.", "A slope of under 1 eV in the volume is within the method's error, so even its sign is unsure."]}, "run_times": {"this_property": ["r²SCAN relaxation in a fixed cell, 7 runs (20 atoms, 180 k-points): from 13 s (3 steps) to 25 s (5 steps) on 16 vCPUs (AMD EPYC), summing to 2.3 min.", "r²SCAN single point with band energies, 3 runs (20 atoms, 48 k-points, bands at 55 k-points): 8 to 9 s each on 16 vCPUs (AMD EPYC), summing to 25 s.", "Together these used 43 vCPU-minutes."]}}